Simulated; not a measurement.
{"formula": "Ti2TaPt5", "space_group": "Ibam", "property": "Bader charges", "method": {"name": "r²SCAN, with Bader's analysis of the density", "program": "our DFT code", "known_error": "In our tests on over 100 crystals, our DFT code's and VASP's mean charges of an element differed by 0.01 e in the median, and by about 0.3 e at most, in perchlorates, where our DFT code's match a calculation with all the electrons."}, "notes": ["Sites are numbered by element in the order of the structure's list, and are given only where an element's atoms differ by 0.05 e or more.", "A Bader charge is not an oxidation state: in a salt it's usually smaller, and in an alloy it also counts how the atoms share the space.", "Our own script averages the atoms' charges, and gives any maximum of the density on a bond between two like atoms of a non-metal or metalloid to those atoms.", "Electrons between the atoms, as in an electride, count as an atom's unless the density has a maximum there.", "The values leave out spin–orbit coupling."], "values": {"mean_charges_e": {"Ti": 1.62, "Ta": 1.67, "Pt": -0.98}, "charges_of_unlike_sites_e": {"Pt1": -1.01, "Pt2": -0.89, "Pt3": -1.06}, "mean_basin_volumes_Å3": {"Ti": 9.2, "Ta": 12.2, "Pt": 19.0}}, "structure": {"cell": {"a": 5.51, "b": 11.127, "c": 8.203}, "sites": [["Ti", "8j", 0.2045, 0.3547, 0], ["Ta", "4a", 0, 0, 0.25], ["Pt", "4b", 0.5, 0, 0.25], ["Pt", "8g", 0, 0.2419, 0.25], ["Pt", "8j", 0.2172, 0.1069, 0]], "relaxed_in": "r²SCAN", "starting_structure": "a calculated one, made by putting other elements into a structure from the Materials Project or the Crystallography Open Database and relaxing it with the learned potential PET-OMat"}, "ground_state": {"method": "r²SCAN", "program": "our DFT code", "energy_above_hull_meV_per_atom": 28, "magnetic_order": "none"}, "run_times": {"this_property": ["Our DFT code, r²SCAN single point with Bader charges (16 atoms, 360 k-points): 15 s on 16 vCPUs (AMD EPYC)."]}}